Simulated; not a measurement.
{"formula": "Fe3O2(BO3)", "space_group": "P2/m", "property": "surface energy and band edges", "of": {"face": "(0 1 0)", "terminations": ["Fe3O4, with Fe3O6B2 at 1.55 Å beneath it as cut", "Fe3O6B2, with Fe3O4 at 1.55 Å beneath it as cut"]}, "method": {"name": "r²SCAN+U (U = 2.5 eV on Fe) on a slab", "program": "dft"}, "notes": ["The cut breaks 20.5 Fe–O (2.01 to 2.23 Å) bonds per nm², for the two new faces together.", "The slab's two sides differ, so its energy and stress are their means, and any pair of numbers is in the order of the terminations.", "The slab is bare and stoichiometric. A learned potential (PET-OMat) chose its cut and starting positions, from which r²SCAN+U relaxed it, with its middle held.", "The remaining notes are on the crystal's structure and ground state.", "In our tests on oxides, the gap in r²SCAN with a U missed measured ones by 0.5 eV on average, and was about as often too wide as too narrow.", "r²SCAN+U can choose the wrong magnetic order, or give one to a crystal that really has none."], "caution": "Some of these results are doubtful; see the notes after them.", "values": {"mean_surface_energy_J_per_m2": null, "ionisation_energy_eV": null, "electron_affinity_eV": null}, "structure": {"cell": {"a": 5.499, "b": 3.083, "c": 10.66, "beta": 93.3}, "sites": [["Fe", "1a", 0, 0, 0], ["Fe", "1c", 0, 0, 0.5], ["Fe", "1d", 0.5, 0, 0], ["Fe", "1h", 0.5, 0.5, 0.5], ["Fe", "2n", 0.2214, 0.5, 0.772], ["B", "2m", 0.2829, 0, 0.2573], ["O", "2m", 0.0591, 0, 0.1923], ["O", "2m", 0.2944, 0, 0.3872], ["O", "2m", 0.505, 0, 0.8048], ["O", "2n", 0.1807, 0.5, 0.5883], ["O", "2n", 0.2368, 0.5, 0.9687]], "relaxed_in": "r²SCAN+U (U = 2.5 eV on Fe)", "starting_structure": "a calculated one from the Materials Project", "slab": {"atoms": 108, "thickness_A": 18.5, "surface_cell": {"a": 5.5, "b": 10.66, "gamma": 93.3}}}, "ground_state": {"method": "r²SCAN+U", "program": "dft", "energy_above_hull_meV_per_atom": 0, "magnetic_order": "antiferromagnetic", "kind_of_order_is_decided_in_this_method": false}, "notes_on_the_results": {"notes": ["Those differ slightly, which adds to the error of any difference between the runs, and can by itself fail a check.", "The slab, or the cell that it's set against, may not have kept the crystal's state of spins and orbitals, since the slab has under a quarter of that cell's gap. So its figures are unreliable, and none is given as a value.", "In the slab's middle, the orbitals that have a U started from the crystal's own filling. Near its faces they went on from a thinner slab's, which had started from that too. The free atoms were slightly shaken. Some or all of the outer Fe ions ended in another filling than the crystal's. The outer ions' other fillings weren't searched, and one may lie lower.", "The remaining notes are on the crystal's structure and ground state.", "The lowest calculated mixture of competing phases rests on the fitted energy of Fe, with which that metal's compounds are usually off by 0.1 eV for each of its atoms, and seldom by over 0.3. Alloys and other metal-rich compounds of Fe are left out in r²SCAN+U, and one of them might lower the mixture.", "The magnetic order is undecided, since the lowest states are too close to rank with confidence.", "In its magnetic order, a distortion shifts atoms by up to 0.03 Å, which is averaged out in the structure that is given."], "on_the_method": {"known_error": "None applies, since it gives no value."}}, "run_times": {"this_property": ["The learned potential PET-OMat, first guess at the structure, which DFT may not use (36 atoms): 11 s on 4 vCPUs (AMD EPYC).", "The learned potential PET-OMat, screening and relaxations of candidate slabs, 4 runs: from 2.0 min (at most 96 atoms, 1 face) to 12 min (at most 200 atoms, 10 faces) on 16 vCPUs (Intel Xeon), summing to 21 min.", "r²SCAN+U single point, 2 runs (216 atoms, spin-polarised, cell with vacuum): 41 min (9 k-points) and 3.6 h (25 k-points) on 32 vCPUs.", "r²SCAN+U single point, 14 runs (spin-polarised): from 19 s (36 atoms, 9 k-points, cell with vacuum) to 50 min (108 atoms, 60 k-points, cell with vacuum) on 16 vCPUs, summing to 2.3 h.", "r²SCAN+U single point, with its SCF unconverged, 5 runs (spin-polarised, cell with vacuum): from 62 min to 3.7 h (both of those: 108 atoms, 18 k-points) on 32 vCPUs, summing to 13 h.", "r²SCAN+U single point, out of memory (216 atoms, 9 k-points, spin-polarised, cell with vacuum): 50 s on 32 vCPUs (Intel Xeon).", "r²SCAN+U relaxation in a fixed cell, 7 runs (spin-polarised): from 2.7 min (36 atoms, 108 k-points, 6 steps) to 25 min (108 atoms, 28 k-points, cell with vacuum, 7 steps) on 16 vCPUs, summing to 64 min.", "r²SCAN+U relaxation in a fixed cell (36 atoms, 660 k-points, spin-polarised, 7 steps): 21 min on 32 vCPUs (Intel Xeon).", "r²SCAN+U single point with band energies, 3 runs (spin-polarised): from 26 s (36 atoms, 60 k-points, bands at 1 k-point) to 4.9 min (72 atoms, 30 k-points, bands at 29 k-points, cell with vacuum) on 16 vCPUs, summing to 5.9 min.", "HSE06 single point, 2 runs (36 atoms, 24 k-points, spin-polarised): 69 s to 2.3 min each on 16 vCPUs.", "PBEsol+U single point, 2 runs (36 atoms, 8 k-points, spin-polarised): 15 s each on 4 vCPUs (AMD EPYC).", "PBEsol+U search for the lowest filling of the orbitals (36 atoms, 8 k-points, spin-polarised, light settings): 4.6 min on 4 vCPUs (AMD EPYC).", "HSE06 single point, with its SCF unconverged, 2 runs (36 atoms, 9 k-points, spin-polarised, cell with vacuum): 4.2 to 6.8 min each on 16 vCPUs (Intel Xeon).", "HSE06 single point, with its SCF unconverged, 2 runs (72 atoms, 8 k-points, spin-polarised, cell with vacuum): 24 to 43 min each on 32 vCPUs (Intel Xeon).", "r²SCAN+U single point, 2 runs (108 atoms, spin-polarised, cell with vacuum): 50 min (18 k-points) and 2.6 h (60 k-points) on 32 vCPUs.", "Together these used 777 vCPU-hours.", "These runs were for 5 cuts of its faces together."]}}